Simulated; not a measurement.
{"material": "amorphous SiO₂/largely crystalline HfO₂ with an oxide layer of 75% Sn and 25% Nb", "family": "dipole layers between amorphous silica and largely crystalline hafnia", "design": {"dopant": "Sn", "codopant": "Nb", "share": 25}, "added_cations_1e14_per_cm2": {"Nb": 1.81, "Sn": 5.44}, "method": "Learned potentials made this structure. NEP89 quenched the two films, and PET-MAD relaxed them, and then, with every mass set to 25 u, melted the middle of the stack at 5000 K, held it at 3200 K for 4.5 ps, cooled it to 1400 K in 9 ps and then to 100 K, and relaxed it. r²SCAN at 500 eV (PAW, Γ point, dipole correction) then relaxed it for up to 12 steps, towards 0.12 eV/Å. Atoms tagged 0 stayed where the potentials put them, and those tagged 2 moved as one body. The undoped stacks' and crystalline oxides' values were calculated beforehand in the DFT code, with the same PAW files. A threshold shift is the vacuum step of a blank, which is the same stack with a layer of HfO₂, less this stack's.", "check_against_measurements": "This method missed its check: for six elements, differences between mean shifts were 0.32 V off, where 0.25 was allowed and predicting no change gives 0.44. That supports a large change's direction, and not its size. The other quantities are unchecked. No measured shift was compared for Nb. No measured shift was compared for Sn.", "limits": "There is no silicon channel, gate metal or fixed charge, and the layer was put at the interface by hand. The potentials have no explicit long-range electrostatics. PET-MAD's energies favour large dipoles more than r²SCAN's do, so it probably exaggerates differences between layers. The slab's free faces can set its gap. The melt's height is fixed by an assumed volume for each oxide, which the added thickness mostly repeats.", "note": "This is one small glass. Its step scatters from glass to glass by 0.6 to 1.2 V, depending on the layer, so only the mean of many is a prediction. A state's shares are as the DFT code divides it among the atoms, and another division would give other shares.", "zero_of_the_shifts": "The blank only adds HfO₂ to HfO₂, which should shift nothing, yet its vacuum step lies 0.26 ± 0.05 V from that of the stack with no layer, for an unknown cause. So the zero of these shifts is unsure by about that much, and those from the blank were mostly more negative than the measured ones. This layer's mean shift is negative from the blank and positive from the stack with no layer, so the calculation doesn't show which way it moves a threshold.", "threshold_shift_of_all_cells_V": {"mean": -0.129, "standard_error": 0.076, "cells": 112, "mean_from_the_stack_with_no_layer": 0.129}, "r2SCAN": {"vacuum_step_hafnia_less_silica_eV": -1.924, "slab_gap_eV": 3.175, "highest_filled_state_shares": {"Si": 0.01, "O": 0.96, "Hf": 0.01, "Nb": 0.0, "Sn": 0.02}, "lowest_empty_state_shares": {"Si": 0.01, "O": 0.56, "Hf": 0.07, "Nb": 0.01, "Sn": 0.35}, "threshold_shift_V": 1.072, "largest_force_left_eV_per_angstrom": 0.039, "dopants": {"Nb": {"effective_coordination_number": 3.97, "oxygen_bond_angstrom": 1.866, "share_of_its_oxygens_on_Si": 0.12, "share_of_its_oxygens_on_Hf": 0.25}, "Sn": {"effective_coordination_number": 5.08, "oxygen_bond_angstrom": 2.033, "share_of_its_oxygens_on_Si": 0.21, "share_of_its_oxygens_on_Hf": 0.46}}, "Si_O_Si_bridges": 43, "oxygens_on_one_Si": 10, "O_O_bonds": 0}, "structure_from_the_learned_potentials": {"cell_angstrom": [10.5, 10.5, 30.0], "elements": "Si O Si O O O O O O Si O O O O Si Si O Si O Si O O O O Si O Si Si O O Si O O Si Si Si O O O Si O Si O O O Si Si Si Si O O O O O O O O O O O Si Si O O Si O O Si O O O O O O O Hf Hf O O Hf O O O Hf O O Hf O Hf O O Hf O Hf O O Hf Hf O O Hf O O Hf O O O O Hf Hf Hf O O O O O Hf O Hf O O O O O O O O Hf Hf O O O Hf Hf Hf O O O O O O Hf Hf O Nb Nb O O Sn O Sn O O Sn O O O O O O O O Sn O Sn Sn O O O", "tags": "0001010000110101000111100111100111110110010100100001100100011101111000111121211111212121212121111122121121212222111221222221121112212212122212221111111111111111111111111", "positions_angstrom": [[9.522, 5.212, 6.711], [1.116, 10.161, 7.922], [8.882, 2.516, 6.704], [2.573, 9.385, 14.714], [2.77, 6.05, 5.879], [7.413, 10.167, 15.675], [8.828, 3.955, 5.928], [6.67, 3.954, 9.277], [2.35, 8.626, 5.997], [1.227, 9.735, 6.332], [0.789, 3.619, 14.657], [0.156, 6.044, 15.365], [7.623, 1.512, 6.437], [4.203, 8.41, 10.23], [9.323, 7.994, 6.651], [3.231, 4.474, 9.47], [2.025, 3.406, 5.616], [4.542, 7.228, 9.162], [2.175, 1.933, 7.667], [1.211, 4.862, 15.646], [8.307, 1.136, 11.018], [0.675, 1.906, 9.684], [2.252, 1.79, 13.565], [5.944, 7.46, 8.343], [6.15, 8.318, 6.963], [2.702, 9.321, 12.101], [8.289, 7.916, 11.617], [10.416, 8.277, 9.661], [2.698, 0.142, 9.82], [8.635, 5.38, 8.079], [1.447, 2.0, 6.21], [9.596, 7.396, 10.772], [5.947, 2.061, 11.185], [2.761, 9.15, 10.493], [0.424, 3.349, 10.445], [1.53, 3.226, 13.252], [1.71, 0.561, 5.489], [4.166, 3.183, 9.772], [2.49, 4.5, 12.834], [3.375, 7.465, 6.447], [9.518, 6.581, 5.869], [7.273, 1.838, 12.126], [7.717, 8.217, 6.543], [4.176, 5.783, 9.849], [3.365, 7.484, 8.072], [2.111, 4.739, 6.593], [3.432, 8.769, 13.43], [8.258, 4.146, 9.054], [6.875, 0.624, 7.604], [3.033, 4.495, 7.888], [9.944, 7.774, 8.157], [7.129, 0.78, 13.371], [0.485, 3.06, 12.036], [5.924, 9.937, 7.056], [8.842, 2.826, 8.302], [9.978, 9.816, 10.01], [4.935, 7.755, 5.992], [0.576, 4.932, 7.091], [10.242, 9.147, 5.963], [4.913, 9.401, 13.655], [8.439, 10.321, 10.056], [5.689, 2.667, 9.71], [5.98, 1.523, 8.596], [1.508, 8.224, 9.979], [3.398, 5.521, 13.74], [9.448, 4.094, 10.234], [7.377, 6.638, 11.986], [1.67, 0.915, 8.819], [10.326, 1.927, 6.333], [8.086, 10.448, 8.449], [1.729, 4.315, 10.088], [3.29, 7.137, 13.452], [2.66, 2.226, 16.311], [3.258, 6.22, 19.052], [1.465, 4.685, 24.506], [1.456, 10.296, 18.907], [8.47, 6.13, 22.976], [1.473, 8.874, 20.38], [5.248, 4.709, 17.122], [10.265, 7.73, 20.36], [6.949, 1.016, 18.919], [3.116, 0.892, 18.998], [6.713, 2.294, 22.5], [10.362, 2.325, 20.405], [1.458, 2.241, 24.444], [3.303, 3.754, 18.69], [3.213, 3.537, 24.083], [10.381, 6.359, 18.792], [6.715, 3.544, 24.087], [1.551, 3.568, 20.498], [4.968, 9.935, 24.503], [3.243, 2.389, 20.329], [10.212, 7.537, 22.485], [3.268, 7.758, 20.343], [8.494, 1.362, 20.834], [3.402, 8.968, 18.607], [8.495, 10.256, 19.212], [5.056, 10.43, 18.77], [6.718, 10.264, 22.69], [8.47, 9.942, 24.501], [6.592, 2.347, 20.375], [3.218, 5.008, 22.691], [1.399, 6.374, 20.841], [6.634, 7.841, 20.325], [10.214, 10.263, 22.679], [5.005, 1.078, 20.754], [3.212, 2.287, 22.495], [4.79, 7.486, 16.107], [4.968, 0.878, 22.981], [10.218, 8.79, 24.069], [1.465, 0.875, 22.968], [10.206, 2.291, 22.489], [1.46, 1.065, 20.842], [6.824, 9.111, 18.717], [8.434, 6.408, 20.68], [8.466, 2.249, 24.452], [4.968, 6.126, 22.98], [5.061, 2.018, 18.03], [3.219, 8.789, 24.073], [6.728, 7.542, 22.494], [3.221, 7.535, 22.49], [3.22, 10.26, 22.682], [4.962, 4.687, 24.511], [1.734, 7.459, 17.111], [8.358, 6.343, 17.244], [1.467, 7.494, 24.438], [4.965, 8.958, 20.482], [1.566, 5.016, 19.072], [6.841, 5.143, 13.186], [8.477, 7.498, 24.451], [6.717, 5.014, 22.697], [8.502, 8.975, 20.72], [8.466, 0.882, 22.974], [1.467, 6.121, 22.972], [4.938, 5.007, 19.262], [4.96, 2.244, 24.457], [6.968, 4.054, 19.342], [4.973, 7.494, 24.449], [8.467, 4.692, 24.508], [10.216, 5.008, 22.687], [5.024, 6.402, 20.874], [6.723, 8.792, 24.079], [10.213, 3.538, 24.079], [1.468, 9.935, 24.494], [4.31, 2.965, 16.711], [8.86, 9.851, 14.513], [9.555, 8.642, 15.651], [10.263, 0.577, 14.598], [8.48, 5.303, 18.971], [4.903, 3.589, 20.697], [6.326, 6.404, 16.615], [9.806, 3.906, 19.367], [9.994, 8.876, 18.548], [5.693, 0.266, 14.889], [2.824, 5.184, 15.256], [7.579, 3.337, 12.685], [4.671, 10.199, 16.648], [5.232, 2.191, 15.254], [1.148, 4.494, 17.21], [7.574, 9.074, 10.688], [10.237, 0.958, 18.89], [7.158, 5.827, 14.932], [3.222, 8.641, 16.599], [6.318, 6.523, 18.719], [10.277, 7.283, 16.893], [1.68, 0.817, 15.208], [8.724, 8.737, 12.978], [1.627, 10.22, 16.89], [4.917, 5.088, 13.428]]}, "structure_after_r2SCAN": {"cell_angstrom": [10.5, 10.5, 30.0], "elements": "Si O Si O O O O O O Si O O O O Si Si O Si O Si O O O O Si O Si Si O O Si O O Si Si Si O O O Si O Si O O O Si Si Si Si O O O O O O O O O O O Si Si O O Si O O Si O O O O O O O Hf Hf O O Hf O O O Hf O O Hf O Hf O O Hf O Hf O O Hf Hf O O Hf O O Hf O O O O Hf Hf Hf O O O O O Hf O Hf O O O O O O O O Hf Hf O O O Hf Hf Hf O O O O O O Hf Hf O Nb Nb O O Sn O Sn O O Sn O O O O O O O O Sn O Sn Sn O O O", "tags": "0001010000110101000111100111100111110110010100100001100100011101111000111121211111212121212121111122121121212222111221222221121112212212122212221111111111111111111111111", "positions_angstrom": [[9.522, 5.212, 6.711], [1.116, 10.161, 7.922], [8.882, 2.516, 6.704], [2.778, 9.318, 14.607], [2.77, 6.05, 5.879], [7.603, 10.1, 15.57], [8.828, 3.955, 5.928], [6.67, 3.954, 9.277], [2.35, 8.626, 5.997], [1.227, 9.735, 6.332], [0.966, 3.56, 14.562], [0.341, 5.988, 15.254], [7.623, 1.512, 6.437], [4.239, 8.429, 10.21], [9.323, 7.994, 6.651], [3.234, 4.472, 9.467], [2.025, 3.406, 5.616], [4.542, 7.228, 9.162], [2.175, 1.933, 7.667], [1.4, 4.809, 15.521], [8.366, 1.14, 10.934], [0.667, 1.899, 9.669], [2.408, 1.738, 13.424], [5.944, 7.46, 8.343], [6.15, 8.318, 6.963], [2.747, 9.327, 12.058], [8.366, 7.891, 11.563], [10.465, 8.271, 9.636], [2.726, 0.159, 9.798], [8.635, 5.38, 8.079], [1.447, 2.0, 6.21], [9.67, 7.365, 10.735], [5.986, 2.049, 11.175], [2.795, 9.164, 10.453], [0.431, 3.347, 10.422], [1.672, 3.172, 13.144], [1.71, 0.561, 5.489], [4.172, 3.184, 9.781], [2.633, 4.44, 12.706], [3.375, 7.465, 6.447], [9.518, 6.581, 5.869], [7.351, 1.807, 12.052], [7.717, 8.217, 6.543], [4.168, 5.789, 9.853], [3.365, 7.484, 8.072], [2.111, 4.739, 6.593], [3.585, 8.716, 13.289], [8.258, 4.146, 9.054], [6.875, 0.624, 7.604], [3.033, 4.495, 7.888], [9.944, 7.774, 8.157], [7.257, 0.722, 13.269], [0.543, 3.038, 12.005], [5.924, 9.937, 7.056], [8.842, 2.826, 8.302], [10.023, 9.805, 9.997], [4.935, 7.755, 5.992], [0.576, 4.932, 7.091], [10.242, 9.147, 5.963], [5.077, 9.334, 13.48], [8.482, 10.299, 10.025], [5.694, 2.665, 9.708], [5.98, 1.523, 8.596], [1.556, 8.226, 9.947], [3.539, 5.478, 13.592], [9.454, 4.09, 10.232], [7.445, 6.618, 11.908], [1.67, 0.915, 8.819], [10.326, 1.927, 6.333], [8.086, 10.448, 8.449], [1.725, 4.317, 10.063], [3.446, 7.087, 13.274], [2.893, 2.132, 16.163], [3.512, 6.102, 18.876], [1.73, 4.55, 24.318], [1.716, 10.176, 18.75], [8.735, 5.995, 22.788], [1.726, 8.726, 20.193], [5.468, 4.601, 16.95], [10.52, 7.594, 20.189], [7.23, 0.896, 18.712], [3.38, 0.756, 18.829], [6.978, 2.159, 22.312], [10.611, 2.183, 20.219], [1.723, 2.106, 24.256], [3.552, 3.636, 18.527], [3.478, 3.402, 23.895], [10.625, 6.217, 18.637], [6.98, 3.409, 23.899], [1.795, 3.418, 20.302], [5.233, 9.8, 24.315], [3.507, 2.259, 20.143], [10.476, 7.402, 22.297], [3.532, 7.634, 20.162], [8.747, 1.214, 20.65], [3.683, 8.841, 18.44], [8.748, 10.121, 19.024], [5.322, 10.316, 18.6], [6.983, 10.129, 22.502], [8.736, 9.807, 24.313], [6.859, 2.22, 20.173], [3.483, 4.873, 22.503], [1.656, 6.234, 20.665], [6.888, 7.718, 20.15], [10.479, 10.128, 22.491], [5.284, 0.95, 20.564], [3.478, 2.152, 22.307], [5.024, 7.395, 15.919], [5.233, 0.744, 22.793], [10.483, 8.656, 23.881], [1.73, 0.74, 22.78], [10.471, 2.156, 22.301], [1.719, 0.923, 20.655], [7.074, 8.979, 18.543], [8.68, 6.265, 20.497], [8.731, 2.114, 24.264], [5.233, 5.991, 22.791], [5.322, 1.93, 17.93], [3.484, 8.654, 23.885], [6.993, 7.407, 22.306], [3.486, 7.4, 22.302], [3.485, 10.125, 22.494], [5.227, 4.552, 24.323], [1.956, 7.392, 16.988], [8.584, 6.263, 17.108], [1.732, 7.359, 24.25], [5.225, 8.834, 20.324], [1.83, 4.897, 18.913], [6.974, 5.087, 13.065], [8.742, 7.363, 24.263], [6.982, 4.88, 22.509], [8.765, 8.841, 20.537], [8.73, 0.748, 22.786], [1.732, 5.986, 22.784], [5.187, 4.881, 19.097], [5.226, 2.109, 24.268], [7.219, 3.954, 19.168], [5.238, 7.36, 24.261], [8.732, 4.557, 24.32], [10.481, 4.874, 22.499], [5.283, 6.27, 20.697], [6.988, 8.657, 23.891], [10.478, 3.403, 23.891], [1.734, 9.8, 24.306], [4.552, 2.85, 16.583], [9.063, 9.808, 14.427], [9.779, 8.598, 15.543], [10.461, 0.546, 14.511], [8.744, 5.171, 18.786], [5.165, 3.453, 20.52], [6.541, 6.312, 16.472], [10.014, 3.743, 19.194], [10.232, 8.726, 18.371], [5.886, 0.156, 14.738], [2.98, 5.18, 15.108], [7.71, 3.287, 12.605], [4.894, 10.099, 16.489], [5.449, 2.075, 15.125], [1.377, 4.39, 17.068], [7.631, 9.05, 10.663], [10.492, 0.815, 18.716], [7.372, 5.701, 14.815], [3.454, 8.534, 16.445], [6.518, 6.421, 18.542], [10.5, 7.225, 16.769], [1.889, 0.745, 15.07], [8.845, 8.696, 12.914], [1.852, 10.15, 16.751], [5.061, 5.027, 13.323]]}, "run_times": ["melt and quench of 2 cells with the learned potential PET-MAD, 64 runs (169 atoms): 3,264 to 5,570 s each on 4 vCPUs (AMD EPYC, Intel Xeon).", "r²SCAN relaxation, 126 runs (169 atoms): 157 to 1,310 s each on 16 vCPUs (AMD EPYC, Intel Xeon).", "HSE06 single point, 3 runs (169 atoms): 434 to 859 s each on 16 vCPUs (AMD EPYC, Intel Xeon)."]}